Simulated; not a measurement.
{"formula": "TbWB4", "space_group": "Pbam", "property": "quasiparticle band gap", "method": {"name": "G₀W₀ from HSE06, without phonons or spin–orbit coupling", "program": "our DFT code", "known_error": "We have no test on a narrow gap among heavy atoms with 4f electrons in the core, and in our tests on nine simple compounds of Tl, Pb or Bi, G₀W₀ from r²SCAN was 0.7 eV too wide on average without spin–orbit coupling, and a start from HSE06 adds about 0.25 eV."}, "notes": ["The 4f electrons of Tb are held in the core, so this is the gap between the other bands, and any 4f level inside it is missed. There is no harder PAW file with that core, so every run has the usual one for Tb.", "Spin–orbit coupling on W can narrow the gap by tenths of an eV or more where its p or d states form a band edge, above all a degenerate one.", "Our DFT code gives the quasiparticle levels, and our own scripts extrapolate them in plane waves and k-points and interpolate them onto a denser mesh of k-points.", "Coordinates of k are in the reciprocal axes of the conventional cell.", "The remaining notes are on the crystal's structure and ground state.", "Tb is calculated as trivalent, with its 4f electrons held in the core, so their moment and levels are left out. Its PAW file is pslibrary's, regenerated with an added f projector that was set by agreement with VASP.", "The ground state's values with spin–orbit coupling are our DFT code's without it, plus the changes that VASP finds in r²SCAN, since our DFT code can't add it with our PAW files that hold 4f electrons in the core."], "values": {"band_gap_eV": 0.42, "gap_type": "indirect", "valence_top_at": "zone-boundary point k = (0.5, 0, 0)", "conduction_bottom_at": "near k = (0.38, 0, 0.11)", "least_direct_gap_eV": 0.57, "least_direct_gap_at": "near k = (0.32, 0, 0)", "numerical_error_eV": 0.07, "quasiparticle_weight_at_valence_top": 0.78, "quasiparticle_weight_at_conduction_bottom": 0.79, "gap_between_the_same_states_in_HSE06_eV": 0.39, "gap_between_the_same_states_with_bare_exchange_eV": 3.3, "band_gap_with_spin_orbit_eV": null}, "structure": {"cell": {"a": 6.034, "b": 11.665, "c": 3.627}, "sites": [["Tb", "4g", 0.127, 0.1495, 0], ["W", "4g", 0.1296, 0.4161, 0], ["B", "4h", 0.0242, 0.6928, 0.5], ["B", "4h", 0.1135, 0.5471, 0.5], ["B", "4h", 0.1344, 0.968, 0.5], ["B", "4h", 0.2144, 0.814, 0.5]], "relaxed_in": "r²SCAN", "starting_structure": "a calculated one from the Materials Project"}, "ground_state": {"method": "r²SCAN", "program": "our DFT code", "energy_above_hull_meV_per_atom": 0, "band_gap_eV": 0.25, "band_gap_with_spin_orbit_eV": 0.27, "magnetic_order_without_4f_moments": "none"}, "notes_on_the_results": {"notes": ["At their nearest, the two edges' k-points lie 0.23 Å⁻¹ apart.", "On 64 k-points, with the screening and the empty bands cut off at 100 eV, G₀W₀'s gap is an unconverged 0.30 eV. Extrapolating the mesh, from 32 and 64 points, changes that by +0.02 eV. Extrapolating the basis, by runs with harder PAW files and cutoffs of up to 260 eV on a coarser mesh, and by a remainder that is fitted to higher cutoffs in small cells, changes it by +0.10 eV. An edge lies between the mesh's points, where the correction is interpolated. The numerical error is about ±0.07 eV, mostly from the basis.", "The gap with spin–orbit coupling isn't calculated, since our PAW files with 4f electrons in the core are only scalar-relativistic. The change that VASP finds in the ground state's gap can't stand in for it, since that gap is closed or may be inverted. The coupling could close or invert a gap as narrow as this."]}, "run_times": {"this_property": ["Our DFT code, G₀W₀@HSE06 quasiparticle energies with their ground state, 3 runs (24 atoms): from 73 s (6 k-points, 726 bands, 105 eV screening cutoff) to 2.1 min (32 k-points, 654 bands, 100 eV screening cutoff) on 16 vCPUs (Intel Xeon), summing to 4.9 min.", "Our DFT code, G₀W₀@HSE06 quasiparticle energies with their ground state, 2 runs (24 atoms): 97 s (64 k-points, 654 bands, 100 eV screening cutoff) and 2.5 min (6 k-points, 2,533 bands, 260 eV screening cutoff) on 60 vCPUs (Intel Xeon).", "Our DFT code, G₀W₀@HSE06 quasiparticle energies with their ground state (24 atoms, 6 k-points, 654 bands, 100 eV screening cutoff): 70 s on 4 vCPUs (AMD EPYC).", "Our DFT code, r²SCAN single point with band energies (24 atoms, 135 k-points, bands at 18 k-points): 10 s on 16 vCPUs (Intel Xeon).", "Together these used 5.5 vCPU-hours."]}}